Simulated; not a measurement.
{"material": "amorphous Hf₅₁Ti₂₇Al₂₂ oxide", "family": "amorphous high-κ oxides", "design": {"base": "Hf", "second": "Al", "second_percent": 22, "third": "Ti", "third_percent": 27, "fourth": null, "fourth_percent": 0, "nitrogen": 0}, "nominal_atomic_percent": {"Al": 7.61, "Hf": 17.65, "O": 65.4, "Ti": 9.34}, "method": "The learned potential PET-MAD-S 1.6 cooled 6 melts of about 102 atoms (starting temperature 3800 to 4300 K) at 85 to 95 K/ps, with its pressure corrected to DFT's, to 45% of their starting temperature, and then to 300 K in a few ps. r²SCAN+rVV10 then relaxed each glass's atoms and volume at 0 K. Springs kept the hot anions from pairing. So fast a quench leaves more disorder than a real glass has, and the composition may really crystallise or unmix. VASP then calculated the cells in r²SCAN+rVV10 at one k-point, without spin. A cell counts as relaxed if no force is over 0.15 eV/Å. A learned potential proposes how the ions follow a strain or a field, and directions in which it slides are pinned. That can leave one cell's modulus a fifth too high. The moduli are Voigt's averages, an upper bound. Neighbours are counted within 1.32 times the cation's usual distance to its three nearest anions, and their means are over the cations. The mean bond length averages each kind of bond's median. The formation energy is from the elements' crystals and molecules, whose runs had their own cutoff and k-meshes, with no correction. The electrons' responses are plain r²SCAN's. The spectrum is of independent electrons on a finer mesh, with the empty bands raised by HSE06's shift. Tauc's line is fitted where α is 30,000 to 200,000 per cm, and no gap is given where it ends well below the cells' lowest transitions. The index is at 633 nm, from ε∞ in a finite field, with that spectrum's dispersion.", "check_against_measurements": {"summary": "Against measurements on dense films and bulk glasses of oxides and oxynitrides, this method's mean error, and its root-mean-square error in a change, were: density 1% low and 5% (45 cases); Young's modulus 18% low and 21% (29 cases); index 1% high and 3% (34 cases); dielectric constant κ 3% low and 37% (76 cases); Tauc gap 13% low and 23% (31 cases, and 1 with no value). Over amorphous materials of all sorts, they were 1% high and 2% for 50 bond lengths, and 1% high and 13% for 53 coordination numbers. No formation energy or thermal conductivity was compared.", "properties": {"density": {"bar": "met", "least_change_taken_as_resolved": "12%"}, "Young's modulus": {"bar": "missed, with an error in a change of 21% (23% among films), against a bar of 11% and 64% for predicting no change", "least_change_taken_as_resolved": "26%"}, "refractive index": {"bar": "missed, with an error in a change of 4.1% among films, against a bar of 3.5% and 19% for predicting no change", "least_change_taken_as_resolved": "7%"}, "dielectric constant κ": {"bar": "missed, with an error in a change of 37% (45% among films), against a bar of 15% and 90% for predicting no change", "least_change_taken_as_resolved": "57%"}, "Tauc gap": {"bar": "missed, with an error in a change of 23%, against a bar of 9% and 39% for predicting no change", "least_change_taken_as_resolved": "26%"}, "mean bond length": {"bar": "missed, with an error in a change of 2.7% among films, against a bar of 2% and 22% for predicting no change", "least_change_taken_as_resolved": "4%"}, "mean coordination number": {"bar": "missed, with an error in a change of 13% (15% among films), against a bar of 10% and 69% for predicting no change", "least_change_taken_as_resolved": "17%"}}}, "density_g_per_cm3": {"mean": 6.829, "standard_error": 0.086, "cells": 6}, "youngs_modulus_gpa": {"mean": 140.176, "standard_error": 7.989, "cells": 6}, "refractive_index": {"mean": 2.096, "standard_error": 0.023, "cells": 4}, "static_dielectric_constant": {"mean": 18.428, "standard_error": 1.275, "cells": 4}, "tauc_gap_ev": {"mean": 4.286, "standard_error": 0.059, "cells": 4}, "mean_coordination": {"mean": 5.801, "standard_error": 0.094, "cells": 6}, "mean_bond_length_angstrom": {"mean": 2.011, "standard_error": 0.004, "cells": 6}, "formation_energy_ev_per_atom": {"mean": -3.495, "standard_error": 0.004, "cells": 6}, "reuss_lower_bound_on_youngs_modulus_gpa": 125.055, "neighbours": {"Al": {"O": {"number": 4.783, "median_distance_angstrom": 1.82}}, "Hf": {"O": {"number": 6.481, "median_distance_angstrom": 2.11}}, "O": {"Al": {"number": 0.551, "median_distance_angstrom": 1.82}, "Hf": {"number": 1.754, "median_distance_angstrom": 2.11}, "Ti": {"number": 0.762, "median_distance_angstrom": 1.923}}, "Ti": {"O": {"number": 5.333, "median_distance_angstrom": 1.923}}}, "spectrum": {"note": "Near and below the gap it includes the defect states that so fast a quench leaves.", "photon_energy_ev": [3.3, 3.8, 4.3, 4.8, 5.3, 5.8, 6.3, 6.8, 7.3], "epsilon_2": [0.0, 0.004, 0.038, 0.387, 1.218, 2.246, 2.768, 3.16, 3.609]}, "notes_on_the_results": {"remarks": ["HSE06's highest filled and lowest empty levels at Γ, which may be a defect's, lie 4.36, 4.24, 3.88, 3.71 eV apart in the cells. It puts the six levels on each side of the gap 1.24 eV further apart, on average, than r²SCAN does.", "Tauc's line is fitted to the cells' mean r²SCAN spectrum of independent electrons, raised by that much, where α is 30,000 to 200,000 cm⁻¹. α first reaches 10,000 cm⁻¹ at 4.50 eV and 100,000 cm⁻¹ at 5.20 eV.", "The cells' own indices are 2.029, 2.133, 2.094, 2.125, and those cells' mean density is 6.849 g/cm³."]}, "run_times": ["melt and quench on the learned potential PET-MAD-S 1.6 (with VASP's single points, to correct its pressure), 6 runs (99 to 104 atoms): 6,904 to 10,964 s each on 4 vCPUs (AMD EPYC).", "r²SCAN+rVV10 relaxation in VASP, 6 runs (99 to 104 atoms): 438 to 1,363 s each on 16 vCPUs (AMD EPYC, Intel Xeon).", "r²SCAN response to a field in VASP, 4 runs (101 to 104 atoms): 1,141 to 1,822 s each on 16 vCPUs (AMD EPYC, Intel Xeon).", "r²SCAN+rVV10 force constants in VASP, 4 runs (101 to 104 atoms): 779 to 1,535 s each on 16 vCPUs (AMD EPYC, Intel Xeon).", "r²SCAN+rVV10 elastic constants in VASP, 6 runs (99 to 104 atoms): 1,010 to 2,900 s each on 16 vCPUs (AMD EPYC, Intel Xeon).", "HSE06 levels in VASP, 4 runs (101 to 104 atoms): 211 to 303 s each on 16 vCPUs (AMD EPYC, Intel Xeon).", "r²SCAN optical spectrum in VASP, 4 runs (101 to 104 atoms): 585 to 1,391 s each on 16 vCPUs (AMD EPYC, Intel Xeon)."]}